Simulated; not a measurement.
{"formula": "Ni4Pd3Pt", "space_group": "I4/mmm", "property": "band gap", "method": {"name": "HSE06, without phonons or spin–orbit coupling", "program": "dft", "known_error": "In our tests HSE06 closed several narrow gaps, of up to 0.3 eV, and an optical one of 0.75 eV. A zero can also be false where the real crystal has a lower symmetry."}, "notes": ["The remaining notes are on the crystal's structure and ground state.", "r²SCAN can give a metal moments that are too large, or that the real one lacks, and can choose the wrong order."], "values": {"band_gap_eV": 0.0}, "structure": {"cell": {"a": 3.812, "c": 14.266}, "sites": [["Ni", "8g", 0, 0.5, 0.1247], ["Pd", "2a", 0, 0, 0], ["Pd", "4e", 0, 0, 0.2493], ["Pt", "2b", 0, 0, 0.5]], "relaxed_in": "r²SCAN", "starting_structure": "a calculated one from the Alexandria database"}, "ground_state": {"method": "r²SCAN", "program": "dft", "energy_above_hull_meV_per_atom": 47, "band_gap_eV": 0.0, "band_gap_with_spin_orbit_eV": 0.0, "magnetic_order": "ferromagnetic"}, "notes_on_the_results": {"notes": ["Neither spin has a gap at the Fermi level in HSE06."]}, "run_times": {"this_property": ["HSE06 single point with band energies (8 atoms, 147 k-points, bands at 13 k-points, spin-polarised): 7.3 min on 16 vCPUs (AMD EPYC).", "HSE06 single point (8 atoms, 147 k-points, spin-polarised): 5.9 min on 16 vCPUs (AMD EPYC).", "Together these used 3.5 vCPU-hours."]}}